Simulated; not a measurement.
{"formula": "FePd8Zn2", "space_group": "Immm", "property": "magnetocrystalline anisotropy and orbital moments", "method": {"name": "r²SCAN with spin–orbit coupling, in the projected form, by second variation, summed by tetrahedra", "program": "dft", "known_error": "On 20 ferromagnetic metals in our tests, given their measured structures and orders, it had the measured easy direction for 16 and the anisotropy constant within a factor of two for 10, but another order can reverse its sign. r²SCAN has no unique form for spins that can tilt. On 60 random magnets with small cells, in the DFT code but with smearing, older PAW data and coarser k-meshes, the spin–orbit part in its multicollinear form, which we trust less, differed from the projected form's by a median of 21%, and had the other sign for 6. In the projected form, second variation came within 10% of self-consistent runs for 56 of the 58 of those that had both."}, "notes": ["The anisotropy field is 2K/M, the magnetic hardness is √(K/μ₀M²), and the bound on the energy product is for a coercivity as large as that field.", "The anisotropy is for 0 K, and includes the dipolar energy. We haven't tested the orbital moments against measurements.", "An element's sites are numbered as they come in the structure.", "The remaining notes are on the crystal's structure and ground state.", "r²SCAN puts the magnetic metals Cr, Fe and Co too low in energy beside many of their compounds, so one that has been made can seem unstable, most of all where that element is among its competing phases.", "r²SCAN can give a metal moments that are too large, or that the real one lacks, and can choose the wrong order."], "values": {"anisotropy_constant_MJ_per_m3": 0.53, "anisotropy_energy_meV_per_magnetic_atom": 0.54, "easy_axis": "a", "direction_is_clear_of_the_k_point_error": true, "anisotropy_field_T": 4.0, "magnetic_hardness_parameter": 2.47, "bound_on_the_energy_product_kJ_per_m3": 22, "spin_magnetisation_T": 0.33, "orbital_moments_μB": {"spins along a": {"Fe": 0.066, "Pd1": 0.017, "Pd2": 0.021, "Pd3": 0.015}, "spins along c": {"Fe": 0.062, "Pd1": 0.022, "Pd2": 0.02, "Pd3": 0.013}}}, "structure": {"cell": {"a": 4.064, "b": 6.85, "c": 11.705}, "sites": [["Fe", "2a", 0, 0, 0], ["Pd", "4h", 0, 0.1957, 0.5], ["Pd", "4j", 0.5, 0, 0.1449], ["Pd", "8l", 0, 0.2775, 0.1581], ["Zn", "4i", 0, 0, 0.3068]], "relaxed_in": "r²SCAN", "starting_structure": "a calculated one from the Alexandria database"}, "ground_state": {"method": "r²SCAN", "program": "dft", "energy_above_hull_meV_per_atom": 76, "magnetic_order": "ferromagnetic"}, "notes_on_the_results": {"notes": ["Spin–orbit coupling is added to the collinear state by second variation. In r²SCAN the spin moments within atomic spheres are Fe 3.58, Pd1 0.16, Pd2 0.19, Pd3 0.13 μB.", "The easiest direction is a. Spins along c cost 0.54 meV per magnetic atom more, and along b, the hardest, 0.55. The barrier between the first two is K = 0.53 MJ/m³, to within about 0.04 from the k-points and how they are summed.", "In meV per magnetic atom, the energy along c less that along a is made of +0.60 from spin–orbit coupling in second variation with smearing, −0.09 from removing the smearing and +0.02 from the dipolar fields between the atoms (without a sample's shape). Half the change in each element's spin–orbit energy is Fe +0.04, Pd +0.55, Zn +0.01. That splits what two elements cause together equally between them, and would add up to the first part if second order were exact.", "Orbital moments are means over a site's atoms, projected on orthogonalised (Löwdin) atomic orbitals, in second variation, and positive where parallel to the atom's spin.", "The dipolar part is summed over the spin density of the run without spin–orbit coupling. It leaves out each atom's field on itself, taking an atom to be all the points that lie nearest to it.", "In its projected form, r²SCAN sees the spin density only along the direction that is being tested, so a tilt of the spins away from that direction has no exchange field.", "The finest k-mesh has 2,592 points. The directions' energies are summed on it by tetrahedra, which have no smearing but converge more slowly with the k-mesh. The density, the spin and orbital moments and the elements' shares have a Gaussian smearing of 0.1 eV. The PAW data and the cutoff, of 561 eV, are the defaults of the DFT code."]}, "run_times": {"this_property": ["r²SCAN single point (11 atoms, 324 k-points, spin-polarised): 36 s on 8 vCPUs (Intel Xeon).", "NumPy and SciPy, dipolar sum over the spin density: 7 s on 8 vCPUs (Intel Xeon).", "r²SCAN single point with force-theorem magnetic anisotropy, continued from the converged state (11 atoms, 324 k-points, 2,592-point k-mesh for the non-self-consistent bands, spin-polarised): 5.6 min on 8 vCPUs (Intel Xeon).", "Together these used 51 vCPU-minutes."]}}